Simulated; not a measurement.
{"formula": "NdTa3O9", "space_group": "P2_1/m", "property": "electronic permittivity and Born charges", "method": {"name": "HSE06 perturbation theory, with the ions held, on the structure from r²SCAN", "program": "our DFT code", "known_error": "In our tests of HSE06 on 19 crystals without moments, the electronic permittivity was typically 2% from the measured one, and at worst 35% too low, but no tested crystal had 4f in the core."}, "notes": ["The indices and the reflectance, at normal incidence, hold well below the gap and above the vibrations, and the polarisability is by Clausius and Mossotti's relation. A single permittivity is a mean over directions, and the single index and the reflectance follow from the mean electronic permittivity. The principal indices are listed lowest first, and the birefringence is their spread.", "Tensors have x along a and y in the plane of a and b, and a Born tensor is that of the atom at its site's listed position, with a row for each direction of the field. An element's sites are numbered in the structure's order.", "The values leave out spin–orbit coupling.", "The remaining notes are on the crystal's structure and ground state.", "Nd is calculated as trivalent, with its 4f electrons held in the core, so their moment and levels are left out. Its PAW file is pslibrary's, regenerated with an added f projector that was set by agreement with VASP.", "The gap in r²SCAN is usually too narrow, but the 4f levels that are left out, above all Pr's and Tb's, can really lie inside a wide gap, and make the real one narrower still.", "The ground state's values with spin–orbit coupling are our DFT code's without it, plus the changes that VASP finds in r²SCAN, since our DFT code can't add it with our PAW files that hold 4f electrons in the core."], "caution": "Some of these results are doubtful; see the notes after them.", "structure": {"cell": {"a": 5.404, "b": 7.546, "c": 8.217, "beta": 92.43}, "sites": [["Nd", "2e", 0.0333, 0.25, 0.4341], ["Ta", "2a", 0, 0, 0], ["Ta", "4f", 0.4739, 0.0073, 0.6992], ["O", "2e", 0.0866, 0.25, 0.9842], ["O", "2e", 0.3523, 0.25, 0.6608], ["O", "2e", 0.441, 0.25, 0.3116], ["O", "4f", 0.1544, 0.5558, 0.7869], ["O", "4f", 0.2662, 0.5377, 0.467], ["O", "4f", 0.3179, 0.5495, 0.1217]], "relaxed_in": "r²SCAN", "starting_structure": "a measured one from the Crystallography Open Database"}, "values": {"electronic_permittivity": 4.52, "refractive_index": 2.13, "principal_refractive_indices": [2.065, 2.128, 2.182], "birefringence": 0.117, "reflectance_below_the_gap": 0.13, "electronic_polarisability_Å3_per_formula_unit": 21.6, "electronic_permittivity_tensor": [[4.49, 0, 0.1], [0, 4.76, 0], [0.1, 0, 4.31]], "born_charges_e": [{"site": "Nd", "mean": 4.15, "tensor": [[4.93, 0, 0.5], [0, 4.04, 0], [0.28, 0, 3.49]]}, {"site": "Ta1", "mean": 8.12, "tensor": [[7.47, -1.28, -0.81], [1.34, 9.08, -0.04], [1.46, 0.04, 7.82]]}, {"site": "Ta2", "mean": 6.67, "tensor": [[6.41, 0.2, 0.43], [-0.98, 7.19, -0.37], [-0.42, -0.11, 6.4]]}, {"site": "O1", "mean": -3.23, "tensor": [[-1.41, 0, 0.19], [0, -6.86, 0], [-0.15, 0, -1.41]]}, {"site": "O2", "mean": -2.88, "tensor": [[-1.76, 0, -0.47], [0, -5.22, 0], [-0.44, 0, -1.66]]}, {"site": "O3", "mean": -2.84, "tensor": [[-1.95, 0, 0.25], [0, -5.24, 0], [0.41, 0, -1.33]]}, {"site": "O4", "mean": -2.9, "tensor": [[-3.67, 0.28, 1.64], [0.42, -1.72, 0.34], [1.47, 0.34, -3.31]]}, {"site": "O5", "mean": -2.67, "tensor": [[-2.83, 0.24, 0.35], [0.21, -2.1, -0.31], [0.66, -0.23, -3.09]]}, {"site": "O6", "mean": -2.76, "tensor": [[-3.56, -0.1, -2.25], [0.01, -1.26, 0.11], [-2.5, 0.06, -3.46]]}]}, "ground_state": {"method": "r²SCAN", "program": "our DFT code", "energy_above_hull_meV_per_atom": 0, "magnetic_order_without_4f_moments": "none"}, "notes_on_the_results": {"notes": ["The field's k-mesh was a little too coarse. So HSE06's response is corrected by two thirds of the change that r²SCAN shows from that mesh to a converged one, since HSE06's electronic permittivity changed by about that share in our tests. Uncorrected, the mean electronic permittivity is 4.48.", "The structure's stability wasn't tested in HSE06. In r²SCAN a vibration at Γ is imaginary, at 55i cm⁻¹.", "The remaining notes are on the crystal's structure and ground state.", "Learned potentials relaxed some other structures of this formula and put them higher, and DFT didn't calculate them, so one may still be lower."]}, "run_times": {"this_property": ["Our DFT code, HSE06 single point (26 atoms, 12 k-points): 74 s on 16 vCPUs (AMD EPYC).", "Our DFT code, HSE06 DFPT permittivity and Born charges with their ground state (26 atoms, 12 k-points): 12 min on 16 vCPUs (AMD EPYC).", "Our DFT code, r²SCAN DFPT permittivity and Born charges with their ground state, 2 runs (26 atoms): 85 s (12 k-points) and 3.1 min (24 k-points, 96-point k-mesh for the field's response in a reduced basis) on 16 vCPUs (AMD EPYC).", "Together these used 4.8 vCPU-hours."]}}